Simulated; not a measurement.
{"series": "The residual resistivity of aluminides with Hf on sites of Al, about 3 for each 100 of all the crystal's sites", "what_changes": "the host", "about": "These values are gathered from the members' own records, and the series may have further members that aren't given here. A pair of members is compared in the methods that have both. The methods disagree on it if two put it in opposite orders, each by more than any stated margin, and it's otherwise too close to tell if one is within that margin. Signs are counted likewise. A percentage is null where the mean size is within the margin. Agreement between methods doesn't show that they're right.", "quantities": [{"quantity": "the residual resistivity, in µΩ·cm", "methods_and_checks": ["The Kubo–Greenwood formula on plane-wave DFT in VASP, with our own extrapolation from an added scattering rate η to none, in three random supercells of about 200 sites, with their atoms at rest after relaxations by a learned potential and then PBEsol. The cells' scatter leaves a value unsure by several per cent or more, in all the methods alike, so close members' order is unsure. We didn't calculate whether a crystal would hold so much disorder. We compared about 680 of our results with about 3 defects for each 100 sites, in PBEsol, with the dilute limit by another method and program, which they needn't match exactly. In hosts with ample carriers, about 530 defects with no spin gave a median of 0.99 times that limit, with four fifths between 0.78 and 1.22 times, and all between 0.3 and 2.5. Another 70 weak scatterers, whose limit is under 5 µΩ·cm, gave 0.8 to 2.3 times, and 34 that were run with spin 0.2 to 1.9. In semimetals and other hosts with few carriers, 46 gave 0.1 to 3.3 times. That leaves out the cases that we call unresolved and ten whose guests lay in another place, and no larger amount was compared. The functionals share these errors, so their spread is no bound on them. This method narrowly passed its lab check on crystals. r²SCAN (or PBEsol, for three with moments) was off by a factor of 1.32 on average, where our limit for passing is 1.35, against the measured residual resistivities of 21 crystals with 2 to 26% of vacancies or solutes. It gave 0.6 to 1.3 times the measured value, but 3.5 times for one nitride whose perfect crystal is unstable. It put in the right order all ten pairs that differ only in amount, and whose measured values differ by over 20%. None had interstitials or exchanged atoms, and none was of NiAl, TiN, Ru, Mo, Rh or Ir."], "members": [{"member": "CuAl2 (θ phase), with 2.9 for each 100 of all its sites, which is 4% of its Al sites", "note": "In the relaxation up to 3 of a cell's atoms on sites moved by over 0.6 Å, so many of its defects may have changed their form, and the name says only how they began.", "r²SCAN": 28.9, "PBEsol": 28.2, "LDA": 28.1}, {"member": "NiAl (CsCl type), with 2.8 for each 100 of all its sites, which is 6% of its Al sites", "r²SCAN": 19.3, "PBEsol": 20.4, "LDA": 21.0}, {"member": "RuAl (CsCl type), with 2.8 for each 100 of all its sites, which is 6% of its Al sites", "r²SCAN": 10.7, "PBEsol": 11.0, "LDA": 11.1}], "agreement": {"margin": 2.0, "all methods": {"on_each_member's_sign": {"agree": 3, "disagree": 0}, "on_each_pair's_order": {"agree": 3, "disagree": 0}}, "PBEsol against r²SCAN": {"on_each_member's_sign": {"agree": 3, "disagree": 0}, "on_each_pair's_order": {"agree": 3, "disagree": 0}, "mean_difference": 0.233, "mean_absolute_difference_as_percent_of_the_mean_size": 3.6, "mean_absolute_difference_in_changes_between_members_as_percent_of_their_mean_size": 9.9}, "LDA against r²SCAN": {"on_each_member's_sign": {"agree": 3, "disagree": 0}, "on_each_pair's_order": {"agree": 3, "disagree": 0}, "mean_difference": 0.433, "mean_absolute_difference_as_percent_of_the_mean_size": 4.9, "mean_absolute_difference_in_changes_between_members_as_percent_of_their_mean_size": 13.7}}}]}